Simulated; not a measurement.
{"formula": "V2Fe4Al3", "space_group": "P-3m1", "property": "magnetocrystalline anisotropy and orbital moments", "method": {"name": "r²SCAN with spin–orbit coupling, in the projected form, by second variation, summed by tetrahedra, without the spins' canting", "program": "dft", "known_error": "On 20 ferromagnetic metals in our tests, given their measured structures and orders, it had the measured easy direction for 16 and the anisotropy constant within a factor of two for 10, but another order can reverse its sign. r²SCAN has no unique form for spins that can tilt. On 60 random magnets with small cells, in the DFT code but with smearing, older PAW data and coarser k-meshes, the spin–orbit part in its multicollinear form, which we trust less, differed from the projected form's by a median of 21%, and had the other sign for 6."}, "notes": ["The anisotropy is for 0 K, and includes the dipolar energy. We haven't tested the orbital moments against measurements.", "The remaining notes are on the crystal's structure and ground state.", "r²SCAN puts the magnetic metals Cr, Fe and Co too low in energy beside many of their compounds, so one that has been made can seem unstable, most of all where that element is among its competing phases.", "r²SCAN can give a metal moments that are too large, or that the real one lacks, and can choose the wrong order."], "caution": "The crystal's structure or ground state is in some doubt; see the notes after the results.", "structure": {"cell": {"a": 4.114, "c": 7.59}, "sites": [["V", "2d", "1/3", "2/3", 0.2112], ["Fe", "2c", 0, 0, 0.339], ["Fe", "2d", "1/3", "2/3", 0.8932], ["Al", "1a", 0, 0, 0], ["Al", "2d", "1/3", "2/3", 0.5707]], "relaxed_in": "r²SCAN", "starting_structure": "a calculated one from the Alexandria database"}, "values": {"anisotropy_constant_MJ_per_m3": 0.33, "anisotropy_energy_meV_per_magnetic_atom": 0.058, "easy_axis": "a", "hard_axis": "[0.50 1 0.26]", "direction_is_clear_of_the_k_point_error": true, "orbital_moments_μB": {"spins along a": {"V": -0.002, "Fe1": 0.041, "Fe2": 0.034}, "spins along [0.50 1 −0.84]": {"V": -0.001, "Fe1": 0.036, "Fe2": 0.034}}}, "ground_state": {"method": "r²SCAN", "program": "dft", "energy_above_hull_meV_per_atom": 35, "magnetic_order": "antiferromagnetic"}, "notes_on_the_results": {"notes": ["In the calculated order, spins are parallel out to 2.44 Å, and opposed in 1/3 of the Fe2–Fe2 pairs at 2.88 Å and in 1/3 of the Fe1–Fe2 pairs at 2.96 Å. An element's sites are numbered as they come in the structure. The real crystal's pattern can be another.", "Spin–orbit coupling is added to the collinear state by second variation. In r²SCAN the spin moments within atomic spheres are V ±0.15, Fe1 ±2.05, Fe2 ±1.83 μB.", "The easiest direction is a. Spins along [0.50 1 −0.84] cost 0.058 meV per magnetic atom more, and along [0.50 1 0.26], the hardest, 0.105. The barrier between the first two is K = 0.334 MJ/m³, to within about 0.005 from the k-points and how they are summed. The order has less symmetry than the crystal, and this is for the domain whose spins are reversed by the shortest step along [110] and kept by that along a.", "In meV per magnetic atom, the energy along [0.50 1 −0.84] less that along a is made of +0.064 from spin–orbit coupling in second variation with smearing, −0.001 from removing the smearing and −0.005 from the dipolar fields between the atoms (without a sample's shape). Half the change in each element's spin–orbit energy is V +0.008, Fe +0.055, Al +0.000. That splits what two elements cause together equally between them, and would add up to the first part if second order were exact.", "Orbital moments are means over a site's atoms, projected on orthogonalised (Löwdin) atomic orbitals, in second variation, and positive where parallel to the atom's spin.", "The dipolar part is summed over the spin density of the run without spin–orbit coupling. It leaves out each atom's field on itself, taking an atom to be all the points that lie nearest to it.", "In its projected form, r²SCAN sees the spin density only along the direction that is being tested, so a tilt of the spins away from that direction has no exchange field. Symmetry lets the spins cant when they lie along some of these directions. The projected form leaves out the energy of that canting, which can exceed the whole anisotropy, and reverse its sign.", "The finest k-mesh has 1,800 points. The directions' energies are summed on it by tetrahedra, which have no smearing but converge more slowly with the k-mesh. The density, the spin and orbital moments and the elements' shares have a Gaussian smearing of 0.1 eV. The PAW data and the cutoff, of 561 eV, are the defaults of the DFT code.", "The remaining notes are on the crystal's structure and ground state.", "In its magnetic order, a distortion strains the crystal by up to 1.0% and shifts atoms by up to 0.01 Å, which is averaged out in the structure that is given."]}, "run_times": {"this_property": ["r²SCAN single point (18 atoms, 225 k-points, spin-polarised): 35 s on 8 vCPUs (Intel Xeon).", "NumPy and SciPy, dipolar sum over the spin density: 8 s on 8 vCPUs (Intel Xeon).", "r²SCAN single point with force-theorem magnetic anisotropy, continued from the converged state (18 atoms, 225 k-points, 1,800-point k-mesh for the non-self-consistent bands, spin-polarised): 11 min on 8 vCPUs (Intel Xeon).", "Together these used 92 vCPU-minutes."]}}